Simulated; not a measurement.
{"formula": "C4H5EuN2O7S", "space_group": "P2_1/c", "property": "band gap", "method": {"name": "HSE06, without phonons or spin–orbit coupling", "program": "dft", "known_error": "We have no test on trivalent europium, whose empty 4f level may set the gap, and in our tests on three chalcogenides of divalent europium, whose gaps start from 4f levels, HSE06 was 1 to 1.5 eV narrower than the measured gap."}, "notes": ["HSE06 with spin–orbit coupling isn't set up here for magnets.", "Spin–orbit coupling, which is left out, splits a partly filled f shell, and may change this gap markedly.", "Coordinates of k are in the reciprocal axes of the conventional cell.", "The remaining notes are on the crystal's structure and ground state.", "r²SCAN can make the volume of a compound of divalent Eu 5% too small. It also binds trivalent Eu too weakly, by about 0.6 eV for each Eu atom beyond its usual error, in our test against measurement."], "caution": "The crystal's structure or ground state is in some doubt; see the notes after the results.", "values": {"band_gap_eV": 1.83, "gap_type": "direct", "valence_top_at": "zone-boundary point k = (0.5, 0, 0)", "conduction_bottom_at": "zone-boundary point k = (0.5, 0, 0)", "least_direct_gap_eV": 1.83, "band_gap_with_spin_orbit_eV": null}, "structure": {"cell": {"a": 11.147, "b": 6.498, "c": 12.144, "beta": 107.96}, "sites": [["Eu", "4e", 0.1623, 0.1359, 0.1064], ["C", "4e", 0.2798, 0.2223, 0.8924], ["C", "4e", 0.3937, 0.2318, 0.9932], ["C", "4e", 0.4813, 0.7382, -0.0032], ["C", "4e", 0.4954, 0.2232, 0.1754], ["O", "4e", 0.0434, 0.0154, 0.2282], ["O", "4e", 0.0531, 0.6799, 0.5077], ["O", "4e", 0.1304, 0.0062, 0.6003], ["O", "4e", 0.1808, 0.1571, 0.912], ["O", "4e", 0.2005, 0.6174, 0.9419], ["O", "4e", 0.2632, 0.7029, 0.6274], ["O", "4e", 0.2869, 0.222, 0.2955], ["N", "4e", 0.3811, 0.2083, 0.1015], ["N", "4e", 0.4192, 0.7456, 0.8813], ["H", "4e", 0.0347, 0.0622, 0.8059], ["H", "4e", 0.0823, 0.5305, 0.8077], ["H", "4e", 0.325, 0.7257, 0.8455], ["H", "4e", 0.4308, 0.7166, 0.0585], ["H", "4e", 0.4799, 0.7137, 0.2321], ["S", "4e", 0.1632, 0.6748, 0.0427]], "relaxed_in": "r²SCAN+rVV10", "starting_structure": "a measured one from the Crystallography Open Database"}, "ground_state": {"method": "r²SCAN+rVV10", "program": "dft", "energy_above_hull_meV_per_atom": 100, "band_gap_eV": 0.0, "magnetic_order": "ferromagnetic", "kind_of_order_is_decided_in_this_method": false}, "notes_on_the_results": {"notes": ["Both edges belong to the majority spin.", "The structure was relaxed as a metal's, since r²SCAN+rVV10 leaves it no gap.", "The remaining notes are on the crystal's structure and ground state.", "Its Eu has a moment of about 6 μB, which marks it as trivalent, or nearly so. The real trivalent ion has no moment in its ground state, since its orbital moment, which is left out here, cancels its spin. r²SCAN+rVV10 also puts its one empty majority-spin 4f level at or just above the Fermi level, which closes any real gap or makes it far too narrow.", "The magnetic order is undecided, since the lowest states are too close to rank with confidence.", "The ground state's Fermi level lies about 0.2 eV below a gap of about 3.7 eV, with 4 holes between them for every 80 atoms. A functional without exact exchange, or a high symmetry, can spread out a carrier that the real crystal traps. r²SCAN puts europium's filled 4f states too high, which often closes a gap, and then makes its magnetic order unreliable. In that functional the crystal's electrons nearly fill whole bands, so the real one may well be a semiconductor.", "r²SCAN+rVV10 can choose the wrong magnetic order in a metal."]}, "run_times": {"this_property": ["HSE06 single point with band energies (80 atoms, 12 k-points, bands at 6 k-points, spin-polarised): 2.3 min on 32 vCPUs (AMD EPYC)."]}}